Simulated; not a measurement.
{"formula": "KYGeS3", "space_group": "P2_1/m", "property": "effective masses", "method": {"name": "r²SCAN+rVV10 without spin–orbit coupling or phonons, as the bare bands' conductivity masses, averaged over each edge's carriers at 300 K", "program": "The DFT code and BoltzTraP2 26.3.1", "known_error": "In our tests against HSE06 with spin–orbit coupling, r²SCAN's mean masses were 8% off for the electrons of 12 semiconductors and 13% off for the holes of nine, which were mostly too light."}, "notes": ["A carrier's mass is the harmonic mean over directions.", "The distance to the next band is the least at one k-point, among the states within 0.1 eV of the edge.", "Coordinates of k are in the reciprocal axes of the conventional cell.", "The remaining notes are on the crystal's structure and ground state.", "The gap in r²SCAN+rVV10 is typically 20 to 30% too narrow, by our tests."], "structure": {"cell": {"a": 8.109, "b": 3.867, "c": 10.561, "beta": 107.65}, "sites": [["K", "2e", 0.2385, 0.25, 0.2801], ["Y", "2e", 0.6418, 0.25, 0.154], ["Ge", "2e", 0.1331, 0.25, 0.5598], ["S", "2e", 0.1037, 0.25, 0.771], ["S", "2e", 0.6024, 0.25, 0.8913], ["S", "2e", 0.6655, 0.25, 0.4205]], "relaxed_in": "r²SCAN+rVV10", "starting_structure": "a calculated one from the Open Quantum Materials Database"}, "values": {"electron_mass_mₑ": 0.51, "electron_masses_by_direction_mₑ": {"along b": 0.18, "at 8° from a": 4.0, "at 8° from the normal to the ab plane": 21}, "electron_density_of_states_mass_mₑ": 1.6, "effective_density_of_conduction_states_at_300_K_per_cm3": 5.2e+19, "conduction_bottom_at": "Γ", "distance_to_the_next_conduction_band_eV": 0.7, "hole_mass_mₑ": 0.98, "hole_masses_by_direction_mₑ": {"along b": 0.39, "at 3° from [101]": 2.3, "at 13° from [10−1]": 26}, "hole_density_of_states_mass_mₑ": 3.5, "effective_density_of_valence_states_at_300_K_per_cm3": 1.6e+20, "valence_top_at": "near k = (0.5, 0.11, −0.5)", "distance_to_the_next_valence_band_eV": 0.73}, "ground_state": {"method": "r²SCAN+rVV10", "program": "dft", "energy_above_hull_meV_per_atom": 62, "magnetic_order": "none"}, "run_times": {"this_property": ["r²SCAN+rVV10 single point with band energies, 6 runs (12 atoms, 30 k-points): from 4 s (bands at 50 k-points) to 23 s (bands at 254 k-points) on 16 vCPUs, summing to 73 s.", "BoltzTraP2, band interpolation and Boltzmann transport (12 atoms, 2 bands, 713 irreducible k-points): 18 s on 4 vCPUs (Intel Xeon).", "Together these used 21 vCPU-minutes."]}}